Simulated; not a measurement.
{"step": "IrCp(CO)2* → IrCp(CO)* + CO*", "abbreviations": {"Cp": "cyclopentadienyl, C5H5"}, "face": "Ir(211)", "about": "Part of a network of reactions for the thermal atomic layer deposition of Ir on itself. The slab was cut from the crystal at rev-vdW-DF2's lattice (a = 3.859 Å), and is 8.5 Å thick, with its lowest 50% of atoms held. It has (111) terraces three atoms wide, between (100) steps. In rev-vdW-DF2's tests of this slab with Cl, CO and an adatom, a finer k-mesh than the energies' moved an energy of adsorption by up to 0.008 eV (0.4%), a wider cell (where the site was the same) by 0.009 eV (0.5%), and more held layers by 0.02 eV (1.2%), where the percentages are of those energies' mean size.", "method": "Plane-wave PAW DFT in our DFT code. rev-vdW-DF2 made the structures and vibrations, from starts that learned potentials proposed, and r²SCAN+rVV10, optB88-vdW and RPBE are single points on those structures. optB88-vdW is close kin to rev-vdW-DF2, so their agreement shows little, and RPBE has no dispersion, so it binds large fragments too weakly. A star marks what is adsorbed. Each fragment is alone in its cell on a clean face, where a film that grows is crowded and rough. Energies are electronic, with no zero-point energy unless they say so. The slab is Ir120, with its lowest 60 atoms held, in a cell of 1.82 nm² by 25 Å, with a dipole correction. Its k-mesh is 2×2 shifted for structures and 2×2 shifted for energies, which are extrapolated from a Gaussian smearing of 0.2 eV. Each energy had a search for lower electronic states. rev-vdW-DF2's also tested for a magnet, and the other methods have spin only where it found one. Wavenumbers are with the slab held still, so by the reduced mass the stretch of a bond to one of its atoms is too low, by up to about half where that atom is much the lighter. Reactants and products are each at their lowest found, and apart, from runs that aren't among those timed here. For a metal complex that any cycle doses, a whole silane, H2, O2, O3 and N2O, that is only among the forms in which it lands from the gas. Free molecules and solids were relaxed in rev-vdW-DF2 too, in cells and meshes of their own, and each method has one cutoff for them and the slab. Atoms count as bonded within 1.22 times the sum of their covalent radii plus 0.1 Å, and hollows of different stacking aren't told apart.", "search": "The learned potential PET-MAD began 18 scans and 40 guesses with the bonds half made, and refined the lowest, which it also tried at 24 other places. Another learned potential climbed from 32 copies of the lowest tops. DFT tried 3 of the lowest paths, and a lower one may exist. Moves between sites and conformers are taken to be faster than the step. One calculator jumped between all these structures, which is the likely cause of any warning on its trajectory's energy.", "known_errors": ["Against 15 barriers of small molecules on Ru, Rh, Ir and NiAl, derived from measurements (three are those of functionals that match molecular beams, one of them RPBE), the mean absolute error was 0.41 eV (46% of the mean size) in rev-vdW-DF2, 0.50 (55%) in r²SCAN+rVV10, 0.35 (39%) in optB88-vdW and 0.16 (18%) in RPBE. On average rev-vdW-DF2 put the 7 from the gas 0.56 eV (77%) too low, the 5 splittings on the surface 0.29 eV (31%) too low and the 3 recombinations 0.28 eV (22%) too high. In rev-vdW-DF2, 29 differences between them of over 0.2 eV (0.87 on average) were 58% off, and 86% had the right sign. So rev-vdW-DF2 missed our pass mark (0.2 eV and 25%, with differences under 50% off and 85% right in sign). RPBE met it. Trends between faces are barely tested. No measured case had a halogen, a precursor or a large ligand, or was on Mo or a silicide.", "In all 26 whole reactions that were checked against tabulated enthalpies (of metal halides, carbonyls and RuO₄), all four methods put the way from the gaseous precursor to the film too far uphill, by a mean 1.6 to 1.9 eV a molecule (47% to 57% of the mean size). Their spread doesn't show this error, and how it's shared among the steps is unknown.", "A random 162 steps were searched again on PET-MAD alone, about three times as hard and from another seed. In rev-vdW-DF2 its top was over 0.1 eV lower (about 14% of a typical barrier) in 24, and that much higher in 11. Only 10 of the lower ones were converged saddles that lead to the products, and those were at most 0.5 eV lower.", "As a test of the program alone, VASP made r²SCAN+rVV10 single points on the same structures for 1099 steps of smaller fragments without spin. Its barriers differed from our DFT code's by a mean 0.004 eV (0.6% of their mean size), and by at most 0.03."], "outcome": "The top is a saddle that was converged on DFT's forces, with a negative curvature along its mode. DFT relaxations from its two sides gave the structures before and after it. Those could stop at 0.05 eV/Å, so either may be a shelf and no true minimum.", "top_above_the_reactants_eV": {"rev-vdW-DF2": 0.07, "r²SCAN+rVV10": 0.06, "optB88-vdW": 0.05, "RPBE": 0.02, "range": "0.05 eV, of values near zero (0.02 eV without RPBE)"}, "top_above_the_free_molecule_eV": {"rev-vdW-DF2": -4.83, "r²SCAN+rVV10": -5.45, "optB88-vdW": -4.67, "RPBE": -2.61, "range": "2.84 eV, 65% of their mean size (0.78 eV without RPBE)", "signs": "agree"}, "reaction_energy_eV": {"rev-vdW-DF2": -0.73, "r²SCAN+rVV10": -0.86, "optB88-vdW": -0.7, "RPBE": -0.93, "range": "0.23 eV, 29% of their mean size (0.16 eV without RPBE)", "signs": "agree"}, "rates": {"about": "By transition-state theory, at kT/h over the highest in free energy of the top and the two sides, with no tunnelling, diffusion or count of equivalent paths. Where two fragments meet, a constant is per site, and is to be multiplied by both coverages. The adsorbate's atoms vibrate harmonically on a rigid slab, with imaginary modes and those under 50 cm⁻¹ raised to that, which understates the entropy of what is loosely bound.", "°C": [200, 300, 400], "forward": {"rev-vdW-DF2_zero_point_change_to_the_top_eV": -0.03, "rev-vdW-DF2_prefactor_over_the_top_at_300_°C_per_s": "8.5e+12", "log10_rate_constant_per_s": {"rev-vdW-DF2": [12.4, 12.6, 12.6], "r²SCAN+rVV10": [12.5, 12.6, 12.7], "optB88-vdW": [12.6, 12.7, 12.8], "RPBE": [12.9, 13.0, 13.0], "range": [0.5, 0.4, 0.4], "range_without_RPBE": [0.2, 0.1, 0.2]}}, "backward": {"rev-vdW-DF2_zero_point_change_to_the_top_eV": -0.06, "rev-vdW-DF2_prefactor_over_the_top_at_300_°C_per_s": "4.2e+12", "log10_rate_constant_per_s": {"rev-vdW-DF2": [4.7, 6.1, 7.1], "r²SCAN+rVV10": [3.4, 5.0, 6.2], "optB88-vdW": [5.1, 6.5, 7.4], "RPBE": [3.0, 4.7, 5.9], "range": [2.1, 1.8, 1.5], "range_without_RPBE": [1.7, 1.5, 1.2]}}, "from_the_gas": {"about": "Of an ideal gas that is trapped at every collision, and then either leaves or takes this step, on 15 sites a nm².", "collisions_per_site_and_s_at_10_Pa": [4600.0, 4100.0, 3800.0], "log10_chance_per_collision": {"rev-vdW-DF2": [0.0, 0.0, 0.0], "r²SCAN+rVV10": [0.0, 0.0, 0.0], "optB88-vdW": [0.0, 0.0, 0.0], "RPBE": [0.0, 0.0, 0.0], "range": [0.0, 0.0, 0.0], "range_without_RPBE": [0.0, 0.0, 0.0]}}}, "in_rev-vdW-DF2": {"apart": {"IrCp(CO)2*": "Ir to 5 Ir; C to 1 Ir (×5)", "IrCp(CO)*": "Ir to 5 Ir; C to 1 Ir (×5)", "CO*": "C to 1 Ir"}, "along_the_path": {"before": {"eV_against_the_top_on_the_structures_mesh": -0.08, "parting_Ir1–C12_Å": 2.08, "bonded": "Ir to 5 Ir; C to 1 Ir (×5)"}, "top": {"eV_against_the_top_on_the_structures_mesh": 0.0, "parting_Ir1–C12_Å": 2.4, "bonded": "Ir to 5 Ir; C to 1 Ir (×5)"}, "after": {"eV_against_the_top_on_the_structures_mesh": -0.16, "parting_Ir1–C12_Å": 3.2, "bonded": "Ir to 5 Ir; C to 1 Ir (×5)"}}, "at_the_top": {"bonds_to_the_slab_Å": {"Ir1–Ir(s)": [2.64, 2.67, 2.73, 2.81, 2.99], "C2–Ir(s)": [2.22], "C4–Ir(s)": [2.21], "C6–Ir(s)": [2.16], "C8–Ir(s)": [2.14], "C12–Ir(s)": [1.91]}, "own_bonds_Å": {"C2–C4": 1.44, "C4–C6": 1.48, "C6–C8": 1.52, "Ir1–C10": 2.26, "C2–C10": 1.52, "C8–C10": 1.51, "Ir1–C12": 2.4, "C12–O13": 1.17, "Ir1–C14": 1.85, "C14–O15": 1.16}, "bader_charge_e": -0.31, "bader_charges_e": {"Ir1": 0.31, "C2": -0.08, "C4": -0.1, "C6": -0.1, "C8": -0.1, "C10": -0.09, "C12": 0.84, "O13": -1.09, "C14": 0.93, "O15": -1.11}, "work_function_eV": {"clean": 5.53, "with_it": 5.35}, "d_band_centre_of_the_bonded_atoms_when_clean_eV": -2.08, "largest_move_of_a_slab_atom_Å": 0.19, "wavenumbers_cm-1": "193i 49 58 61 77 103 131 140 194 225 229 321 391 399 421 438 456 499 514 560 584 711 726 810 821 854 888 914 940 953 986 1001 1032 1155 1197 1210 1291 1304 1866 1970 2888 2979 3024 3066 3092", "structure_Å": "Ir1 0.00 0.00 0.93; C2 2.77 1.48 2.01; H3 3.23 0.61 2.50; C4 3.35 2.79 2.12; H5 4.25 3.02 2.69; C6 2.32 3.81 1.82; H7 2.18 4.65 2.51; C8 1.09 3.02 1.41; H9 0.12 3.49 1.62; C10 1.26 1.60 1.91; H11 0.83 1.49 2.92; C12 -1.94 0.99 1.94; O13 -1.95 1.31 3.06; C14 0.46 -1.17 2.29; O15 0.78 -1.93 3.10; Ir(s) -0.42 1.21 -1.42; Ir(s) 0.15 -1.50 -1.35; Ir(s) 2.04 0.25 -0.73; Ir(s) -2.59 0.78 0.15; Ir(s) -2.08 -1.94 0.02; Ir(s) 3.82 1.98 0.12; Ir(s) 3.26 4.73 0.10; Ir(s) 1.44 2.99 -0.70"}}, "notes": ["Whatever has over nine atoms other than H is in a wider cell than the rest. Each energy is taken against its own cell's clean slab."], "doubts": ["Some of these results are doubtful; see the notes after them."], "notes_on_the_results": {"doubts": ["IrCp(CO)2* has a ring that lies on the slab, and holds its Ir by only one carbon, so it's well on the way to splitting.", "IrCp(CO)2* has a pose 0.35 eV lower in rev-vdW-DF2 that counts as broken, though its Ir–C distance is only 2.79 Å, so its energy depends on where a bond is taken to end.", "IrCp(CO)* has a ring that lies on the slab, and holds its Ir by only one carbon, so it's well on the way to splitting.", "On PET-MAD the molecule broke as it landed in 21 of 112 tries, so it probably also has a faster way to split than this one."]}, "run_times": ["a search for a fragment's poses with the learned potential PET-MAD (135 atoms): 1,987 s on 16 vCPUs (AMD EPYC).", "a search for a step's saddles with the learned potential PET-MAD (135 atoms): 1,648 s on 16 vCPUs (Intel Xeon).", "rev-vdW-DF2 search for a saddle and its ends in our DFT code, with the learned potential PET-MAD choosing the steps, 2 runs (135 atoms): 1,790 to 2,994 s each on 16 vCPUs (Intel Xeon).", "rev-vdW-DF2 relaxation of a slab in our DFT code (120 atoms): 117 s on 16 vCPUs (AMD EPYC).", "rev-vdW-DF2 single point on a slab in our DFT code, with a search for lower electronic states, 3 runs (120 to 135 atoms): 74 to 692 s each on 16 vCPUs (AMD EPYC).", "r²SCAN+rVV10 single point on a slab in our DFT code, with a search for lower electronic states, 2 runs (120 to 135 atoms): 294 to 333 s each on 16 vCPUs (AMD EPYC).", "optB88-vdW single point on a slab in our DFT code, with a search for lower electronic states, 2 runs (120 to 135 atoms): 106 to 107 s each on 16 vCPUs (AMD EPYC).", "RPBE single point on a slab in our DFT code, with a search for lower electronic states, 2 runs (120 to 135 atoms): 81 to 99 s each on 16 vCPUs (AMD EPYC).", "searches for saddles and their ends with a learned potential, and not DFT (135 atoms): 67 s on one shared H100.", "rev-vdW-DF2 force constants of an adsorbate by finite differences in our DFT code, 3 runs (135 atoms): 1,363 to 2,001 s each on 16 vCPUs (AMD EPYC, Intel Xeon)."]}